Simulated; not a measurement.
{"formula": "Ca2Pt2In", "space_group": "Immm", "property": "orbital make-up of the electronic states", "method": {"name": "r²SCAN, with Löwdin's projections of the states", "program": "our DFT code", "known_error": "In our tests on 61 crystals, our DFT code and VASP agreed within 0.05 eV on a centre and 1 point on a share nine times in ten, but another choice of orbitals often changes a share by 10 to 60% of itself, and typically moves a centre by 0.1 eV, or by 0.3 for an early metal's d and 0.7 for a metal's p."}, "notes": ["Our DFT code projects the states on free atoms' orbitals, made orthogonal by Löwdin's method, and our own script averages over energy, so counts and shares are approximate.", "A shell's centre is the mean energy of the middle 80% of its filled states, over all its element's atoms, and its marks are the means around their 10% and 90% points. Its count includes its share of the bonds, so a formally empty shell has one too.", "Energies are from the Fermi level, and states are counted down to −12 eV, or −17 for In 5s and In 5p. A shell may have gaps between its marks, so its centre is a mean and needn't be a level. Weight in a distant band can pull a mark far out, and the centre too.", "Densities of states are of both spins, and are converged to about 5%, except beside narrow peaks and in dips. Those at the Fermi level are averaged over about 0.1 eV, so beside a steep edge they take in its tail.", "The rest of the states lies in shells that aren't named, such as most elements' outer s, or in no orbital, as between the atoms. Most metals' empty p shells aren't projected on, so their neighbours' counts and shares take in part of that weight.", "The empty d shell of Ca is projected on for the shares, and not for the counts.", "The d shell of Ca is wide enough to take in part of the neighbours' states, so its weight at the Fermi level can be too high.", "These states are calculated without spin–orbit coupling, which would split In 5p and Pt 5d."], "values": {"filled_shells": {"Pt 5d": {"electrons_per_atom": 9.3, "centre_eV": -3.2, "lower_mark_eV": -4.3, "upper_mark_eV": -1.9}, "In 5s": {"electrons_per_atom": 1.5, "centre_eV": -5.93, "lower_mark_eV": -7.7, "upper_mark_eV": -1.3}, "In 5p": {"electrons_per_atom": 2.6, "centre_eV": -2.83, "lower_mark_eV": -5.2, "upper_mark_eV": -0.3}}, "states_at_the_fermi_level_per_eV_per_atom": 0.43, "mean_states_per_eV_per_atom_in_ranges_from_the_fermi_level": {"−1.5 to 0 eV": 0.36, "−0.3 to 0 eV": 0.4, "0 to 0.3 eV": 0.47, "0 to 1.5 eV": 0.5}, "shares_at_the_fermi_level_percent": {"In 5p": 36, "Ca 3d": 23, "Pt 5d": 19, "In 5s": 3, "the rest": 20}, "states_at_the_fermi_level_per_eV_per_atom_of_its_element": {"Ca 3d": 0.24, "Pt 5d": 0.2, "In 5s": 0.054, "In 5p": 0.77}}, "structure": {"cell": {"a": 4.446, "b": 5.838, "c": 8.683}, "sites": [["Ca", "4i", 0, 0, 0.3013], ["Pt", "4g", 0, 0.2688, 0], ["In", "2b", 0, 0.5, 0.5]], "relaxed_in": "r²SCAN", "starting_structure": "a calculated one from the Alexandria database"}, "ground_state": {"method": "r²SCAN", "program": "our DFT code", "energy_above_hull_meV_per_atom": 21, "magnetic_order": "none"}, "notes_on_the_results": {"notes": ["Within 1.5 eV of the Fermi level the density of states, per eV and atom and averaged over about 0.1 eV, is highest (0.66) at the upper end of that range. Within 1.5 eV of the Fermi level it is lowest (0.31) at −1.35 eV.", "The remaining notes are on the crystal's structure and ground state.", "The crystal lies 21 meV per atom above another structure of this formula, one from the Materials Project in space group C2/c."]}, "run_times": {"this_property": ["Our DFT code, r²SCAN single point with density of states, 2 runs (5 atoms, 10×10×10 k-mesh, 19×19×19 k-mesh for the density of states): 36 to 49 s each on 16 vCPUs (Intel Xeon).", "Of these, the runs added for the analysis of the shells (methods run: r²SCAN) used 9.6 vCPU-minutes.", "Of these, the runs added for the analysis of the Fermi level (methods run: r²SCAN) used 13 vCPU-minutes.", "A calculation may also rest on runs that weren't added for it."]}}